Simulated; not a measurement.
{"material": "amorphous Bi₆₈Ga₂₂Pb₁₀ oxide", "nominal_atomic_percent": {"Bi": 27.76, "Ga": 8.98, "O": 59.18, "Pb": 4.08}, "how_its_cells_were_made": "The learned potential PET-MAD-S 1.6 cooled 6 melts of about 100 atoms (starting temperature 3700 to 4100 K) at 82 to 90 K/ps, with its pressure corrected to DFT's, to 45% of their starting temperature, and then to 300 K in a few ps. VASP, in r²SCAN+rVV10 without spin, then relaxed each glass's atoms and volume at 0 K. Springs kept the hot anions from pairing. So fast a quench leaves more disorder than a real glass has, and the composition may really crystallise or unmix.", "cell": "Number 2 of 6. One cell's values scatter about the glass's.", "atoms_in_the_cell": {"Bi": 27, "Ga": 9, "O": 58, "Pb": 4}, "structure": {"method": "A learned potential's quench, last relaxed in r²SCAN+rVV10 by our DFT code.", "cubic_cell_side_angstrom": 12.008, "positions_angstrom": {"Bi": [[7.49, 0.35, 3.3], [1.3, 10.92, 5.85], [4.54, 1.5, 6.83], [8.23, 3.91, 1.28], [5.09, 5.34, 0.87], [6.59, 5.12, 8.11], [1.1, 5.74, 0.54], [8.63, 9.83, 7.77], [4.04, 0.99, 0.8], [10.03, 0.39, 9.59], [3.66, 7.13, 3.41], [9.51, 3.71, 9.54], [5.12, 8.28, 6.92], [0.78, 9.49, 2.7], [0.21, 5.99, 8.49], [3.14, 4.74, 6.63], [6.45, 11.86, 10.05], [6.8, 8.33, 10.35], [9.57, 9.63, 4.44], [4.61, 10.49, 4.24], [10.06, 9.43, 0.1], [0.62, 9.74, 9.81], [5.71, 4.11, 4.28], [2.02, 1.64, 9.33], [10.25, 6.72, 2.38], [0.55, 0.27, 0.37], [3.68, 9.62, 0.28]], "Ga": [[8.72, 0.57, 0.49], [11.21, 0.49, 3.61], [9.76, 3.1, 4.27], [9.52, 6.43, 11.11], [3.75, 10.44, 8.72], [9.03, 0.86, 6.63], [11.97, 5.33, 5.03], [3.26, 1.37, 3.93], [0.85, 3.21, 2.89]], "O": [[5.53, 10.03, 8.98], [6.95, 10.42, 3.97], [11.35, 4.11, 8.46], [8.88, 2.02, 1.63], [8.95, 4.38, 3.2], [9.68, 4.77, 11.97], [5.52, 6.64, 2.47], [5.39, 8.28, 11.82], [9.32, 11.06, 6.19], [10.97, 7.56, 11.32], [7.58, 11.5, 1.4], [8.11, 1.11, 10.86], [4.31, 2.62, 4.85], [2.32, 10.32, 4.12], [0.08, 11.51, 2.32], [2.53, 11.52, 0.89], [10.67, 4.05, 5.57], [10.29, 10.31, 9.03], [4.5, 0.33, 3.02], [2.76, 9.72, 10.08], [5.38, 5.09, 9.8], [8.21, 7.54, 11.81], [1.25, 4.35, 4.25], [0.49, 3.94, 1.27], [3.11, 5.84, 1.32], [5.33, 4.06, 6.78], [7.78, 3.45, 8.38], [10.82, 6.61, 4.41], [9.37, 8.35, 6.38], [4.93, 11.27, 11.76], [5.29, 3.73, 2.2], [0.5, 6.84, 2.18], [0.28, 10.05, 11.89], [3.22, 2.74, 7.77], [10.55, 8.9, 2.15], [2.96, 0.55, 5.61], [3.49, 9.56, 7.1], [9.16, 5.79, 9.43], [8.45, 7.48, 3.52], [2.92, 1.82, 11.13], [4.5, 9.35, 2.44], [4.16, 5.45, 4.62], [2.1, 1.89, 2.66], [10.32, 11.83, 11.96], [0.82, 5.98, 6.51], [11.2, 2.32, 3.34], [8.66, 1.91, 5.19], [11.8, 9.74, 4.56], [9.55, 11.75, 3.48], [2.05, 5.07, 8.89], [10.4, 1.55, 7.62], [0.62, 11.83, 9.82], [4.87, 8.2, 4.86], [0.08, 0.51, 5.22], [8.15, 0.13, 8.22], [7.68, 10.25, 10.63], [3.45, 0.23, 8.51], [3.99, 6.62, 7.56]], "Pb": [[6.86, 8.71, 2.1], [3.6, 6.38, 9.79], [8.77, 6.4, 5.43], [0.08, 2.59, 6.64]]}}, "density": {"method": "The volume that VASP's r²SCAN+rVV10 gave after the learned potential's quench.", "known_error": "It was 4% from the measured density (root mean square) in 45 oxide glasses and dense films.", "g_per_cm3": 7.7}, "thermal_conductivity": {"method": "Calculated by the harmonic theory of Allen and Feldman, in r²SCAN+rVV10 without spin, by our plane-wave PAW DFT code. That relaxed the cell's atoms again at its volume, to 0.003 eV/Å, and found its force constants by perturbation theory, at 500 eV and Γ. They were interpolated to 4×4×4 wavevectors, with the long-ranged forces of the Born charges. A mode's diffusivity sums its couplings to the others by the heat flux, and we gave that sum's delta function a Gaussian's standard deviation of 0.75 meV, which is four spacings of the lower half of the modes. The modes have Bose–Einstein statistics, and the structure is frozen at every temperature. Anharmonicity, the long free paths of sound waves, any electrons' heat and a film's interfaces are left out.", "known_error": "It usually reads low, and it failed its check on films. For about 55 bulk oxide glasses at room temperature, it gave a median 0.8 of the measured value, and 0.65 to 1.1 for eight in ten. About a quarter of those were measured as diffusivities, which we multiplied by our own heat capacities. For 19 oxide and nitride films the median was 0.8 too, but that range was 0.5 to 1.6, and it predicted the changes between one laboratory's films no better than assuming none. In–Zn and In–Ga–Zn oxides read 0.45 to 0.75, and no oxide of Hf or Zr could be checked. Other temperatures are nearly unchecked, and the cold values can be much lower still, as Si₃N₄'s was at 100 K.", "cautions": ["Some of these results are doubtful; see the notes after them."], "at_300_k_w_per_m_k": 0.418, "along_x_y_and_z_at_300_k_w_per_m_k": [0.44, 0.404, 0.41], "by_temperature_w_per_m_k": {"100 K": 0.252, "150 K": 0.316, "200 K": 0.363, "250 K": 0.396, "300 K": 0.418, "400 K": 0.446, "500 K": 0.461, "600 K": 0.469}, "notes_on_the_results": {"cautions": ["In this cell, some interpolated modes away from Γ are imaginary, and are left out."]}}, "dielectric_response": {"method": "Perturbation theory in r²SCAN+rVV10 by our DFT code, on a shifted 2×2×2 mesh, with the ions' part from the harmonic modes at Γ. One soft mode can dominate that part in a cell.", "known_error": "These weren't themselves checked against measurements. In 356 oxide cells both constants were a median 2% above those of a method in VASP, whose static constant erred by about 25% against measured oxides. That one was 1.6 to 1.8 times too high for five of nine films with much La or Zr, and only 0.4 to 0.6 of the four highest measured constants, those of Nb₂O₅, SrTa₂O₆, LaLuO₃ and a bismuth borate.", "electronic_dielectric_constant": 4.8, "static_dielectric_constant": 29.2, "mean_born_charges_e": {"Bi": 3.72, "Ga": 2.94, "O": -2.39, "Pb": 2.9}}, "run_times": ["r²SCAN+rVV10 relaxation, perturbation theory with a field and Allen–Feldman sums in our DFT code (98 atoms): 773 s on 16 vCPUs (AMD EPYC)."]}